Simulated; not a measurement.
{"formula": "Ce8Sb2S15", "space_group": "I4_1cd", "property": "a calculation that gave no result", "of": "relaxed structure and ground state", "method": {"name": "MS2", "program": "VASP 6.6.1", "in_general": "The crystal is relaxed with density functional theory in VASP, a plane-wave PAW code, using MS2, a meta-GGA functional, with spin. DFT starts from a learned potential's guess (PET-MAD or PET-OMat) where that lies near the starting structure, and from the starting structure too where the guess goes far. A few collinear magnetic orders are tried wherever a moment survives, and the relaxation keeps the starting symmetry unless such an order lowers it. All this is at 0 K, for perfectly ordered crystals, without zero-point energy, spin–orbit coupling, a Hubbard U or long-range dispersion forces. VASP gives the energies, forces and stresses, and our own optimiser moves the atoms and the cell, with the stress corrected for the finite cutoff. In our tests, runs on one structure settled in states up to 0.17 eV per atom apart, and volumes were up to 8% too small."}, "notes": ["Its times may leave out other runs that it had begun."], "structure": {"relaxed_in": null, "starting_structure": "a measured one from the Crystallography Open Database", "before_relaxation": {"space_group": "I4_1cd", "cell": {"a": 15.787, "c": 19.799}, "sites": [["Ce", "16b", 0.0189, 0.1498, 0], ["Ce", "16b", 0.0196, 0.3455, 0.8804], ["Ce", "16b", 0.1383, 0.2067, 0.248], ["Ce", "16b", 0.1424, 0.3506, 0.0671], ["Sb", "16b", 0.1028, 0.2844, 0.6651], ["S", "8a", 0, 0, 0.0689], ["S", "16b", 0.0235, 0.1714, 0.3612], ["S", "16b", 0.0267, 0.3267, 0.5164], ["S", "16b", 0.0367, 0.3487, 0.1914], ["S", "16b", 0.038, 0.1475, 0.6945], ["S", "16b", 0.1569, 0.1666, 0.1011], ["S", "16b", 0.1589, 0.2464, 0.9411], ["S", "16b", 0.1606, 0.3267, 0.7778]]}}, "notes_on_the_results": {"notes": ["It was stopped before it finished."]}, "run_times": {"this_calculation": ["The learned potential PET-MAD, first guess at the structure, which DFT may not use (100 atoms): 19 s on 4 vCPUs (AMD EPYC).", "VASP, MS2 single point, unfinished (100 atoms, 4 k-points, spin-polarised, light settings): 6.0 h on 16 vCPUs (AMD EPYC).", "Together these used 96 vCPU-hours."]}}